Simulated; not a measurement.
{"material": "amorphous Sb₅₅As₉Se₁₉Te₁₇", "family": "selector and phase-change alloys", "design": {"base": "Sb", "second": "Se", "second_percent": 19, "third": "As", "third_percent": 9, "fourth": "Te", "fourth_percent": 17}, "nominal_atomic_percent": {"As": 9.0, "Sb": 55.0, "Se": 19.0, "Te": 17.0}, "method": "One cell of this glass, which learned potentials quenched from the melt and DFT then relaxed. One cell's values scatter about the glass's. The melts were cooled under a load, which was chosen to bring six trial glasses near their measured densities. So fast a quench leaves more disorder than a real glass has, and the composition may really crystallise or unmix. The cells were relaxed in r²SCAN+rVV10 at one k-point, without spin, first by VASP and then more tightly by our DFT code, which moved this cell's atoms by up to 0.33 Å. The density, the neighbours, the spectrum and HSE06's levels are our DFT code's, of the cells as it left them. The moduli, the formation energy and any dielectric constant are VASP's, of the cells as VASP had left them. A cell counts as relaxed if no force is over 0.15 eV/Å. A learned potential proposes how the ions follow a strain or a field, and directions in which it slides are pinned. That can leave one cell's modulus a fifth too high. The moduli are Voigt's averages, an upper bound. Neighbours are counted within 0.4 Å of the sum of their covalent radii but not across four-membered rings, and their means are over the atoms. The mean bond length averages each kind of bond's median. The formation energy is from the elements' crystals and molecules, whose runs had their own cutoff and k-meshes, with no correction. The electrons' responses are plain r²SCAN's. The spectrum is our DFT code's, of independent electrons on a 2×2×2 mesh, with the empty bands raised by HSE06's shift. Tauc's line is fitted where α is 100,000 to 400,000 per cm. The index is at 1550 nm, from that spectrum alone. The index leaves out the defects' absorption, below the Tauc gap or under 0.25 eV in r²SCAN. A nearly gapless cell's index can be a fifth from the others'. In plain r²SCAN this cell's gap is 0.55 eV at Γ, but 0.29 eV on the spectrum's mesh, so a gap at Γ overstates its band gap.", "check_against_measurements": {"summary": "Against measurements on chalcogenide films and glasses, this method's mean error, and its root-mean-square error in a change, were: density 3% low and 4% (32 cases, and 1 with no value); Young's modulus 14% low and 20% (32 cases); index 7% high and 11% (18 cases); dielectric constant κ 4% high and 24% (8 cases, and 2 with no value); Tauc gap 22% low and 29% (27 cases). Over amorphous materials of all sorts, they were 1% high and 2% for 50 bond lengths, and 1% high and 13% for 53 coordination numbers. Between like materials the Tauc gap did no better than predicting no change. There were too few cases to judge dielectric constant κ. No formation energy or thermal conductivity was compared. The check didn't have our DFT code's relaxation, spectra and levels, so the errors with those are untested.", "properties": {"density": {"bar": "met", "least_change_taken_as_resolved": "10%"}, "Young's modulus": {"bar": "missed, with an error in a change of 20%, against a bar of 13% and 44% for predicting no change", "least_change_taken_as_resolved": "22%"}, "refractive index": {"bar": "missed, with an error in a change of 11%, against a bar of 3.5% and 22% for predicting no change", "least_change_taken_as_resolved": "13%"}, "mean bond length": {"bar": "missed, with an error in a change of 2.7% among films, against a bar of 2% and 22% for predicting no change", "least_change_taken_as_resolved": "4%"}, "mean coordination number": {"bar": "missed, with an error in a change of 13% (15% among films), against a bar of 10% and 69% for predicting no change", "least_change_taken_as_resolved": "17%"}}, "failed": {"Tauc gap, between like materials": "an error in a change of 29%, against a bar of 9% and 24% for predicting no change"}}, "atoms_in_the_cell": {"As": 9, "Sb": 55, "Se": 19, "Te": 17}, "density_g_per_cm3": 5.827, "youngs_modulus_gpa": null, "mean_coordination": 2.88, "mean_bond_length_angstrom": 2.803, "formation_energy_ev_per_atom": -0.012, "refractive_index": 5.449, "tauc_gap_ev": 0.488, "bulk_modulus_gpa": null, "shear_modulus_gpa": null, "hse06_gap_between_levels_at_gamma_ev": 0.731, "failures": ["It gave no response to a field. The electrons didn't reach self-consistency."], "structure_from_the_learned_potential": {"cubic_cell_side_angstrom": 14.476, "positions_angstrom": {"As": [[9.491, 8.915, 7.282], [8.141, 1.131, 0.679], [2.793, 8.929, 12.12], [0.25, 2.059, 3.184], [2.206, 1.947, 6.53], [7.832, 12.853, 8.527], [12.933, 1.716, 6.548], [2.147, 5.844, 9.38], [7.317, 12.042, 6.283]], "Sb": [[2.646, 7.449, 7.278], [6.712, 2.153, 13.09], [0.847, 7.356, 3.741], [2.107, 3.593, 4.446], [0.478, 0.016, 5.774], [7.705, 5.058, 8.131], [13.454, 12.502, 11.22], [13.165, 7.305, 8.188], [0.048, 13.095, 1.127], [6.11, 9.889, 4.215], [5.354, 9.737, 13.532], [7.47, 11.976, 2.617], [2.385, 13.874, 2.606], [2.405, 6.772, 14.238], [3.1, 1.515, 0.721], [12.784, 3.422, 4.488], [1.428, 11.015, 14.027], [3.563, 9.422, 2.936], [3.278, 10.756, 10.156], [3.874, 11.585, 0.986], [9.114, 6.507, 10.269], [8.684, 4.274, 12.155], [10.245, 1.036, 6.681], [10.976, 10.351, 1.404], [0.69, 1.478, 13.64], [11.386, 7.599, 5.862], [14.058, 3.2, 8.478], [7.557, 8.196, 2.385], [13.515, 10.916, 2.821], [8.477, 13.078, 13.147], [10.991, 1.01, 10.905], [12.714, 7.974, 0.359], [0.463, 8.03, 10.958], [11.41, 2.622, 0.47], [10.504, 13.103, 8.273], [4.381, 0.67, 5.614], [5.783, 0.011, 9.243], [10.071, 4.843, 1.696], [1.466, 3.602, 11.769], [14.349, 9.62, 5.267], [8.624, 6.303, 14.176], [6.011, 14.357, 1.786], [11.445, 3.594, 12.145], [9.918, 11.276, 6.026], [7.914, 3.104, 2.487], [13.755, 11.761, 8.451], [3.797, 3.774, 8.444], [6.577, 7.289, 6.59], [10.324, 13.375, 2.215], [11.752, 4.902, 9.107], [1.238, 13.951, 8.552], [4.835, 5.334, 2.738], [4.257, 6.886, 10.741], [14.145, 3.498, 0.961], [7.539, 10.315, 9.987]], "Se": [[8.082, 0.635, 11.405], [13.616, 1.13, 10.106], [4.587, 2.772, 3.647], [3.607, 4.838, 12.743], [2.345, 5.027, 1.719], [4.661, 8.749, 8.591], [4.382, 5.866, 6.086], [6.063, 1.793, 7.316], [1.07, 9.89, 8.829], [7.245, 7.958, 11.49], [5.829, 4.566, 9.93], [4.906, 7.748, 0.921], [10.857, 7.069, 13.061], [9.9, 9.124, 3.407], [7.634, 13.895, 4.804], [5.898, 11.739, 11.455], [0.795, 8.907, 1.388], [9.872, 2.353, 8.921], [6.223, 4.397, 0.776]], "Te": [[2.226, 11.102, 5.029], [4.72, 14.165, 13.657], [13.084, 9.867, 12.195], [10.632, 1.669, 3.355], [14.267, 5.985, 13.106], [10.466, 5.0, 6.485], [1.772, 12.921, 11.766], [0.167, 5.468, 6.114], [3.928, 12.883, 7.603], [3.207, 1.786, 10.41], [12.793, 6.356, 2.777], [7.843, 6.015, 4.356], [12.37, 13.148, 4.211], [11.116, 9.092, 9.373], [7.979, 10.299, 0.156], [11.284, 13.566, 13.973], [9.811, 11.313, 11.41]]}}, "structure_relaxed_by_dft": {"cubic_cell_side_angstrom": 14.653, "positions_angstrom": {"As": [[9.667, 8.926, 6.963], [8.199, 1.111, 0.727], [2.88, 9.025, 12.229], [0.28, 1.915, 3.128], [2.219, 2.093, 6.605], [7.873, 12.913, 8.596], [12.996, 1.68, 6.982], [2.355, 6.029, 9.56], [7.003, 12.122, 6.437]], "Sb": [[2.825, 7.573, 7.446], [6.816, 2.265, 13.366], [0.931, 7.472, 3.823], [2.014, 3.585, 4.413], [0.408, 0.215, 6.088], [7.898, 5.462, 8.294], [13.719, 12.611, 11.494], [13.4, 7.364, 8.273], [0.025, 13.202, 1.112], [6.318, 10.042, 4.101], [5.213, 9.877, 13.753], [7.514, 12.057, 2.353], [2.028, 14.568, 2.669], [2.576, 6.896, 14.371], [3.15, 1.607, 0.58], [12.681, 3.254, 4.86], [1.471, 11.125, 14.348], [3.778, 9.306, 2.953], [3.336, 10.922, 10.292], [3.956, 11.541, 1.124], [9.294, 6.758, 10.571], [8.768, 4.253, 12.432], [9.055, 0.953, 6.563], [11.017, 10.583, 1.184], [0.781, 1.501, 13.665], [11.844, 7.754, 5.85], [14.299, 3.317, 8.619], [7.801, 8.222, 2.37], [13.632, 11.123, 2.804], [8.486, 13.269, 13.182], [11.09, 1.143, 10.833], [13.1, 7.907, 0.491], [0.414, 8.237, 11.056], [11.67, 2.44, 0.435], [10.384, 13.36, 7.742], [4.366, 0.662, 5.9], [5.913, 14.481, 9.636], [10.327, 4.582, 1.849], [1.582, 3.66, 11.871], [0.1, 9.937, 5.194], [8.929, 6.172, 14.567], [6.036, 14.516, 1.773], [11.531, 3.556, 12.422], [9.536, 11.38, 5.751], [7.961, 3.084, 2.537], [13.973, 11.963, 8.706], [3.948, 3.954, 8.523], [6.72, 7.59, 6.652], [10.347, 13.263, 2.187], [11.915, 4.948, 9.069], [1.193, 14.195, 8.795], [4.858, 5.472, 2.783], [4.416, 7.049, 10.929], [14.381, 3.413, 0.912], [7.666, 10.374, 10.111]], "Se": [[8.09, 0.777, 11.524], [13.755, 1.303, 10.31], [4.511, 3.004, 3.827], [3.677, 4.885, 12.896], [2.458, 5.16, 1.718], [4.864, 8.844, 8.802], [4.591, 6.069, 6.179], [5.953, 1.792, 7.645], [1.096, 10.076, 8.925], [7.448, 8.173, 11.752], [6.072, 4.673, 9.953], [5.189, 7.656, 0.455], [11.101, 7.103, 13.49], [10.236, 8.91, 3.078], [7.428, 13.977, 4.905], [5.923, 11.933, 11.411], [1.044, 8.873, 1.443], [10.097, 2.505, 8.86], [6.355, 4.447, 0.889]], "Te": [[2.683, 10.948, 5.046], [4.74, 14.286, 13.898], [13.241, 9.996, 12.381], [10.495, 1.583, 4.122], [14.523, 6.188, 13.257], [10.827, 5.067, 6.386], [1.866, 12.986, 12.059], [0.381, 5.768, 6.409], [3.811, 13.089, 7.833], [3.365, 1.989, 10.497], [13.185, 6.29, 2.85], [7.923, 6.16, 4.415], [12.419, 13.257, 4.2], [10.76, 9.089, 9.317], [8.144, 10.452, 0.03], [11.235, 13.58, 14.057], [9.87, 11.602, 11.395]]}}, "structure_as_vasp_had_left_it": {"cubic_cell_side_angstrom": 14.628, "positions_angstrom": {"As": [[9.644, 8.895, 6.981], [8.168, 1.129, 0.704], [2.869, 9.027, 12.213], [0.291, 1.928, 3.155], [2.227, 2.107, 6.614], [7.988, 12.935, 8.554], [12.971, 1.68, 6.973], [2.345, 6.007, 9.559], [7.043, 12.082, 6.445]], "Sb": [[2.845, 7.501, 7.418], [6.762, 2.261, 13.309], [0.919, 7.465, 3.801], [2.034, 3.609, 4.422], [0.408, 0.237, 6.028], [7.911, 5.384, 8.315], [13.653, 12.561, 11.403], [13.361, 7.362, 8.276], [0.014, 13.247, 1.122], [6.273, 10.029, 4.128], [5.187, 9.874, 13.703], [7.466, 12.034, 2.345], [2.061, 14.569, 2.678], [2.54, 6.888, 14.333], [3.134, 1.663, 0.574], [12.623, 3.254, 4.849], [1.413, 11.136, 14.292], [3.729, 9.322, 2.94], [3.339, 10.884, 10.243], [3.914, 11.562, 1.086], [9.316, 6.743, 10.576], [8.776, 4.261, 12.391], [9.053, 0.833, 6.662], [11.007, 10.597, 1.225], [0.746, 1.482, 13.66], [11.808, 7.744, 5.822], [14.301, 3.325, 8.594], [7.77, 8.212, 2.373], [13.591, 11.179, 2.848], [8.449, 13.227, 13.198], [11.118, 1.115, 10.839], [13.083, 7.916, 0.452], [0.419, 8.154, 10.967], [11.652, 2.427, 0.459], [10.549, 13.234, 7.65], [4.381, 0.695, 5.865], [5.975, 14.451, 9.624], [10.3, 4.594, 1.841], [1.568, 3.62, 11.837], [0.056, 9.908, 5.206], [8.867, 6.182, 14.544], [6.005, 14.516, 1.766], [11.544, 3.543, 12.417], [9.552, 11.3, 5.694], [7.915, 3.103, 2.52], [13.959, 11.886, 8.612], [3.973, 3.856, 8.534], [6.729, 7.51, 6.657], [10.287, 13.261, 2.257], [11.904, 4.94, 9.084], [1.212, 14.13, 8.728], [4.854, 5.485, 2.792], [4.415, 7.025, 10.927], [14.359, 3.433, 0.929], [7.702, 10.391, 10.069]], "Se": [[8.072, 0.765, 11.508], [13.762, 1.268, 10.278], [4.526, 2.985, 3.793], [3.65, 4.855, 12.889], [2.433, 5.187, 1.744], [4.879, 8.789, 8.784], [4.62, 5.934, 6.211], [5.963, 1.864, 7.599], [1.137, 10.003, 8.872], [7.432, 8.178, 11.697], [6.069, 4.647, 9.984], [5.149, 7.659, 0.445], [10.931, 7.377, 13.521], [10.208, 8.874, 3.092], [7.396, 13.935, 4.898], [5.949, 11.964, 11.367], [1.028, 8.886, 1.452], [10.091, 2.456, 8.861], [6.294, 4.447, 0.855]], "Te": [[2.644, 10.936, 5.062], [4.716, 14.309, 13.852], [13.188, 9.933, 12.28], [10.371, 1.63, 4.169], [14.456, 6.127, 13.207], [10.8, 5.064, 6.394], [1.826, 12.967, 11.995], [0.369, 5.718, 6.386], [3.858, 13.065, 7.788], [3.379, 1.893, 10.527], [13.133, 6.291, 2.82], [7.922, 6.105, 4.391], [12.412, 13.337, 4.26], [10.833, 9.146, 9.296], [8.128, 10.415, 0.028], [11.205, 13.54, 14.101], [9.884, 11.602, 11.41]]}}, "notes_on_the_results": {"why_null": "Values of youngs_modulus_gpa, bulk_modulus_gpa and shear_modulus_gpa that aren't known to be sound are left out."}, "run_times": ["melt and quench on a learned NEP in LAMMPS, and an anneal on PET-MAD-S 1.6, 6 runs (100 atoms): 1,033 to 1,363 s each on 4 vCPUs (AMD EPYC).", "r²SCAN+rVV10 relaxation in our DFT code, 6 runs (100 atoms): 115 to 515 s each on 8 vCPUs (AMD EPYC, Intel Xeon).", "r²SCAN optical spectrum and HSE06 levels in our DFT code, 6 runs (100 atoms): 117 to 164 s each on 16 vCPUs (AMD EPYC)."]}